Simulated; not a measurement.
{"formula": "C4H4N4Cl2", "space_group": "P2_1/c", "property": "band gap under pressure", "method": {"name": "r²SCAN+rVV10, from cells of slightly less and more volume with the shape and atoms relaxed, at 0 K", "program": "dft", "known_error": "In our tests of r²SCAN on nine mostly stiff crystals without moments, the gap's dE/d ln V was on average 1.0 eV from the measured one and its dE/dP 7 meV per GPa, though a soft crystal's error per GPa can be many times that."}, "notes": ["Its molecules, chains or layers are only weakly bound to one another, so the modulus, and any slope per GPa, is rough.", "The remaining notes are on the crystal's structure and ground state.", "In a crystal of molecules, the gap in r²SCAN+rVV10 was typically 35 to 45% narrower than by G₀W₀ in our tests."], "structure": {"cell": {"a": 3.617, "b": 14.491, "c": 6.559, "beta": 112.58}, "sites": [["C", "4e", 0.0898, 0.0563, 0.1814], ["C", "4e", 0.1743, 0.5812, 0.5321], ["H", "4e", -0.0086, 0.1618, 0.358], ["H", "4e", 0.3485, 0.0831, 0.5091], ["N", "4e", 0.1922, 0.1131, 0.36], ["N", "4e", 0.2605, 0.5273, 0.705], ["Cl", "4e", 0.3973, 0.6894, 0.5739]], "relaxed_in": "r²SCAN+rVV10", "starting_structure": "a measured one from the Crystallography Open Database"}, "values": {"gap_slope_with_pressure_meV_per_GPa": -76.3, "gap_slope_with_log_volume_eV": 1.09, "least_direct_gap_slope_with_log_volume_eV": 1.8, "hydrostatic_bulk_modulus_GPa": 14.3}, "ground_state": {"method": "r²SCAN+rVV10", "program": "dft", "energy_above_hull_meV_per_atom": 189, "band_gap_eV": 2.11, "magnetic_order": "none"}, "notes_on_the_results": {"notes": ["With 2% less and more volume (steps of 0.02 in ln V), and the shape and atoms relaxed, the pressure changes by +0.31 and −0.27 GPa, which is a bulk modulus of 14.3 GPa. Each 1% of volume changes a by 0.46%, b by 0.28% and c by 0.50%, and the angles too.", "The r²SCAN+rVV10 gap changes by −22 meV when squeezed and by +22 meV when stretched, so dE/d ln V is 1.09 eV and dE/dP is −76.3 meV per GPa.", "The least direct gap changes by −37 meV when squeezed and by +35 meV when stretched, so its dE/d ln V is 1.80 eV and its dE/dP is −125.7 meV per GPa.", "The remaining notes are on the crystal's structure and ground state.", "Its volume ends 5% smaller than in the measured structure from which it began. The calculation leaves out thermal and zero-point expansion."]}, "run_times": {"this_property": ["r²SCAN+rVV10 relaxation in a fixed cell, 9 runs (28 atoms, 120 k-points): from 13 s (2 steps) to 43 s (8 steps) on 16 vCPUs (Intel Xeon), summing to 3.5 min.", "r²SCAN+rVV10 single point with band energies, 3 runs (28 atoms, 30 k-points): from 7 s to 9 s (both of those: bands at 64 k-points) on 16 vCPUs, summing to 23 s.", "Together these used 63 vCPU-minutes."]}}